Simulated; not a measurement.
{"formula": "SrPdSi", "space_group": "P2_13", "property": "surface energy and work function", "of": {"face": "(1 1 1)", "terminations": ["half a plane of Sr, with Pd at 0.61 Å beneath it as cut", "half a plane of Sr, with Si at 0.47 Å beneath it as cut"]}, "method": {"name": "r²SCAN on a slab", "program": "dft", "known_error": "In our r²SCAN tests, work functions were 0.2 eV too low on average and up to 0.7 (37 faces of 16 crystals), and five elements' mean surface energies within 21% of measurement; compounds' are untested."}, "notes": ["The surface stress is rough: in our test on one face of a metal, it went from 0.8 to 1.9 N/m with the mesh and the thickness.", "The cut leaves half of one plane on each side, and a face that ends in a whole plane can have very different values.", "The cut breaks 10.8 Sr–Pd (3.16 to 3.34 Å), 10.8 Sr–Si (3.30 to 3.35 Å), 8.1 Sr–Sr (4.00 Å) and 4.1 Pd–Si (2.35 Å) bonds per nm², for the two new faces together.", "The slab's two sides differ, so its energy and stress are their means, and any pair of numbers is in the order of the terminations.", "The slab is bare and stoichiometric. A learned potential (PET-OMat) chose its cut and starting positions, from which r²SCAN relaxed it, with its middle held. A reconstruction may have been missed, and no other thickness was tried."], "caution": "The crystal's structure or ground state is in some doubt; see the notes after the results.", "structure": {"cell": {"a": 6.527}, "sites": [["Sr", "4a", 0.1196, 0.1196, 0.1196], ["Pd", "4a", 0.8404, 0.8404, 0.8404], ["Si", "4a", 0.4117, 0.4117, 0.4117]], "relaxed_in": "r²SCAN", "starting_structure": "a calculated one from the Materials Project", "slab": {"atoms": 72, "thickness_A": 11.3, "surface_cell": {"a": 9.23, "b": 15.99, "gamma": 90.0}}}, "values": {"mean_surface_energy_J_per_m2": 1.17, "work_function_eV": [3.65, 3.54], "mean_tensile_surface_stress_averaged_over_directions_N_per_m": 0.2, "outer_atoms_move_out_from_slab_middle_A": [{"Sr": -0.17}, {"Sr": -0.02}]}, "ground_state": {"method": "r²SCAN", "program": "dft", "energy_above_hull_meV_per_atom": 0, "magnetic_order": "none"}, "notes_on_the_results": {"notes": ["Another cut of this face gives 1.17 J/m², as the mean of its two sides.", "The remaining notes are on the crystal's structure and ground state.", "Learned potentials relaxed some other structures of this formula and put them higher, and DFT didn't calculate them, so one may still be lower."]}, "run_times": {"this_property": ["The learned potential PET-OMat, first guess at the structure, which DFT may not use (12 atoms): 12 s on 4 vCPUs (AMD EPYC).", "The learned potential PET-OMat, screening and relaxations of candidate slabs, 4 runs (at most 112 atoms): from 65 s (1 face) to 4.6 min (9 faces) on 16 vCPUs (AMD EPYC), summing to 8.8 min.", "r²SCAN relaxation in a fixed cell, 5 runs (cell with vacuum): from 39 s (36 atoms, 16 k-points, 5 steps) to 4.1 min (72 atoms, 12 k-points, 5 steps) on 16 vCPUs, summing to 8.6 min.", "r²SCAN single point, 8 runs: from 33 s (12 atoms, 810 k-points) to 4.2 min (72 atoms, 24 k-points, cell with vacuum) on 16 vCPUs (AMD EPYC), summing to 12 min.", "r²SCAN single point (12 atoms, 648 k-points): 72 s on 4 vCPUs (AMD EPYC).", "Together these used 7.9 vCPU-hours.", "These runs were for 5 cuts of its faces together."]}}